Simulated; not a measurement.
{"formula": "CsTlGa2Br8", "space_group": "R-3", "property": "electric field gradients and quadrupole couplings", "method": {"name": "r²SCAN+rVV10", "program": "dft", "known_error": "In our tests on 74 crystals, 83 quadrupole couplings of various elements lay typically 10% from the measured ones, and within 25% four times in five, though small ones can be far off."}, "notes": ["The gradients are for atoms at rest. Vzz is the tensor's principal value of largest size. A coupling is the size of eQVzz/h, for the isotope's tabulated quadrupole moment Q (Stone, IAEA, INDC(NDS)-0833, 2021). A site's number counts its element's sites in the structure's order.", "Spin–orbit coupling is left out, which can move the gradients at and beside Tl. In our tests it moved some heavy elements' by next to nothing, and Bi's in Bi₂Se₃ by over half.", "We haven't compared a gradient at Tl with measurement, so the known error doesn't cover it.", "The remaining notes are on the crystal's structure and ground state.", "Without spin–orbit coupling, the gap in r²SCAN+rVV10 of a halide of Tl or Pb is typically about 10% too narrow.", "With spin–orbit coupling a gap in r²SCAN+rVV10 is usually too narrow, so it needn't be nearer the real one than the gap without."], "values": {"sites": {"Cs": {"Vzz_1e21_V_per_m2": -3.57, "asymmetry": 0.0, "isotope": "133Cs", "quadrupole_coupling_size_MHz": 0.296, "highest_NQR_line_MHz": 0.063}, "Tl": {"Vzz_1e21_V_per_m2": -0.028, "asymmetry": 0.0}, "Ga": {"Vzz_1e21_V_per_m2": -0.77, "asymmetry": 0.0, "isotope": "69Ga", "quadrupole_coupling_size_MHz": 3.19, "highest_NQR_line_MHz": 1.6}, "Br1": {"Vzz_1e21_V_per_m2": 38.5, "asymmetry": 0.0, "Vzz_axis": "along c (towards a neighbouring Ga)", "isotope": "79Br", "quadrupole_coupling_size_MHz": 288, "highest_NQR_line_MHz": 144}, "Br2": {"Vzz_1e21_V_per_m2": 36.1, "asymmetry": 0.2, "Vzz_axis": "towards a neighbouring Ga", "isotope": "79Br", "quadrupole_coupling_size_MHz": 269, "highest_NQR_line_MHz": 136}}}, "structure": {"cell": {"a": 7.029, "c": 29.467}, "sites": [["Cs", "3a", 0, 0, 0], ["Tl", "3b", 0, 0, 0.5], ["Ga", "6c", 0, 0, 0.2567], ["Br", "6c", 0, 0, 0.3359], ["Br", "18f", -0.0054, 0.3871, 0.4368]], "relaxed_in": "r²SCAN+rVV10", "starting_structure": "a calculated one from the Alexandria database"}, "ground_state": {"method": "r²SCAN+rVV10", "program": "dft", "energy_above_hull_meV_per_atom": 11, "magnetic_order": "none"}, "notes_on_the_results": {"notes": ["By Löwdin's projections, Br1's p orbital along the axis of Vzz holds 1.55 electrons, and the two across it 1.88 each on average; Br2's p orbital along the axis of Vzz holds 1.55 electrons, and the two across it 1.87 each on average. These counts move charge from anions to cations, so they compare only between sites with like neighbours, and to about 0.03 electron. In our tests such counts followed large changes of a gradient, but not always those of about 10%."]}, "run_times": {"this_property": ["r²SCAN+rVV10 single point with electric field gradients (12 atoms, 81 k-points): 44 s on 4 vCPUs (Intel Xeon).", "r²SCAN+rVV10 single point (12 atoms, 81 k-points): 39 s on 4 vCPUs (Intel Xeon).", "Together these used 5.5 vCPU-minutes."]}}